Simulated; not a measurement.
{"formula": "AgScGeS3", "space_group": "Cmcm", "property": "effective masses", "method": {"name": "r²SCAN without spin–orbit coupling or phonons, as the bare bands' conductivity masses, averaged over each edge's carriers at 300 K", "program": "The DFT code and BoltzTraP2 26.3.1", "known_error": "In our tests against HSE06 with spin–orbit coupling, r²SCAN's mean masses were 8% off for the electrons of 12 semiconductors and 13% off for the holes of nine, which were mostly too light."}, "notes": ["A carrier's mass is the harmonic mean over directions.", "The distance to the next band is the least at one k-point, among the states within 0.1 eV of the edge.", "Coordinates of k are in the reciprocal axes of the conventional cell.", "The remaining notes are on the crystal's structure and ground state.", "r²SCAN puts Cu's and Ag's filled d levels too high, so such a compound's gap is typically 0.6 to 1.1 eV too narrow, and can close."], "values": {"electron_mass_mₑ": 0.51, "electron_masses_by_direction_mₑ": {"along a": 0.26, "along c": 0.64, "along b": 2.3}, "electron_density_of_states_mass_mₑ": 0.79, "effective_density_of_conduction_states_at_300_K_per_cm3": 1.8e+19, "conduction_bottom_at": "zone-boundary point k = (0, 1, 0)", "distance_to_the_next_conduction_band_eV": 1.03, "hole_mass_mₑ": 0.58, "hole_masses_by_direction_mₑ": {"along b": 0.29, "along a": 0.85, "along c": 1.9}, "hole_density_of_states_mass_mₑ": 0.78, "effective_density_of_valence_states_at_300_K_per_cm3": 1.7e+19, "valence_top_at": "Γ", "distance_to_the_next_valence_band_eV": 0.24}, "structure": {"cell": {"a": 3.67, "b": 13.746, "c": 10.032}, "sites": [["Ag", "4c", 0, 0.3298, 0.25], ["Sc", "4a", 0, 0, 0], ["Ge", "4c", 0, 0.6663, 0.25], ["S", "4c", 0, 0.0488, 0.25], ["S", "8f", 0, 0.3707, 0.0165]], "relaxed_in": "r²SCAN", "starting_structure": "a calculated one from the Open Quantum Materials Database"}, "ground_state": {"method": "r²SCAN", "program": "dft", "energy_above_hull_meV_per_atom": 94, "magnetic_order": "none"}, "run_times": {"this_property": ["r²SCAN single point with band energies (12 atoms, 48 k-points, bands at 50 k-points): 15 s on 4 vCPUs (AMD EPYC).", "r²SCAN single point with band energies, 5 runs (12 atoms, 48 k-points): from 10 s (bands at 254 k-points) to 16 s (bands at 320 k-points) on 16 vCPUs (AMD EPYC), summing to 63 s.", "BoltzTraP2, band interpolation and Boltzmann transport (12 atoms, 6 bands, 751 irreducible k-points): 24 s on 4 vCPUs (AMD EPYC).", "Together these used 19 vCPU-minutes."]}}